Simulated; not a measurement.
{"formula": "CaMg5Pd6", "space_group": "P2/m", "property": "plasma frequency and Fermi velocity", "method": {"name": "r²SCAN", "program": "The DFT code and BoltzTraP2 26.3.1", "known_error": "In our tests on 28 metals, its plasma frequencies missed the measured ones by 13% in the median and were mostly too high, most of all in the magnets Fe and FeSn, at 1.7 and 2.6 times the measured."}, "notes": ["BoltzTraP2 interpolated the bands from 16675 irreducible k-points. The sums over the Fermi surface are at 300 K, without spin–orbit coupling. The plasma frequency is Drude's, unscreened. All electrons are taken to have one mean free path λ, which isn't calculated. Correlations that make electrons heavier are left out."], "structure": {"cell": {"a": 4.473, "b": 6.642, "c": 7.005, "beta": 106.39}, "sites": [["Ca", "1a", 0, 0, 0], ["Mg", "1b", 0, 0.5, 0], ["Mg", "2m", 0.3297, 0, 0.6575], ["Mg", "2n", 0.333, 0.5, 0.6684], ["Pd", "2j", 0.5, 0.2668, 0], ["Pd", "4o", 0.1724, 0.2607, 0.3422]], "relaxed_in": "r²SCAN", "starting_structure": "a calculated one from the Alexandria database"}, "values": {"plasma_frequency_eV": 5.88, "rms_fermi_velocity_1e5_m_per_s": 8.1, "resistivity_times_mean_free_path_1e-16_ohm_m2": 12.6, "lowest_plasma_frequency_eV": 5.18, "highest_plasma_frequency_eV": 6.62, "resistivity_times_mean_free_path_along_best_axis_1e-16_ohm_m2": 10.1, "resistivity_times_mean_free_path_along_worst_axis_1e-16_ohm_m2": 15.3}, "ground_state": {"method": "r²SCAN", "program": "dft", "energy_above_hull_meV_per_atom": 35, "magnetic_order": "none"}, "notes_on_the_results": {"notes": ["The plasma frequency is 6.62 eV at 23° from [101], 5.74 along b and 5.18 at 3° from [10−1], with a root mean square of 5.88. On their own k-mesh, these sums have 0.33 states per eV and atom at the Fermi level.", "The resistivity times λ is 10.1 × 10⁻¹⁶ Ω m² at 23° from [101], 13.6 along b and 15.3 at 3° from [10−1], with a harmonic mean of 12.6."]}, "run_times": {"this_property": ["r²SCAN single point with band energies, 33 runs (12 atoms, 216 k-points): from 10 s (bands at 320 k-points) to 69 s (bands at 1,042 k-points) on 16 vCPUs, summing to 21 min.", "BoltzTraP2, band interpolation and Boltzmann transport, 4 runs (12 atoms, 6 bands): from 10 s (108 irreducible k-points) to 27 s (2,116 irreducible k-points) on 4 vCPUs (Intel Xeon), summing to 63 s.", "BoltzTraP2, band interpolation and Boltzmann transport, 2 runs (12 atoms, 6 bands): 2.1 min (6,020 irreducible k-points) and 17 min (16,675 irreducible k-points) on 32 vCPUs.", "Together these used 16 vCPU-hours."]}}